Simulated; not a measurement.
{"material": "A free film of polar orthorhombic (Pca2₁) Hf0.5Zr0.5O2 with (001) faces, 6 layers of cations thick, in a 1×2 cell, at its crystal's own lattice, with 2 × (OH⁻ added on the polarisation's positive face and H⁺ added on its negative one) in the cell, doped with 1 × (1 Sr for Hf and 1 O vacancy) in the cell", "series": ["A free film of a compound in the phase polar orthorhombic (Pca2₁) with (001) faces, 6 layers of cations thick, in a 1×2 cell, at its crystal's own lattice, with 2 × (OH⁻ added on the polarisation's positive face and H⁺ added on its negative one) in the cell, doped with 1 × (1 Sr for the host's cation and 1 O vacancy) in the cell. What changes is the compound.", "A free film of Hf0.5Zr0.5O2, 6 layers of cations thick, with 4 in each, at its crystal's own lattice, doped with 1 × (1 Sr for Hf and 1 O vacancy) in the cell. What changes is the phase and its face.", "A free film of polar orthorhombic (Pca2₁) Hf0.5Zr0.5O2 with (001) faces, 6 layers of cations thick, in a 1×2 cell, at its crystal's own lattice, with 2 × (OH⁻ added on the polarisation's positive face and H⁺ added on its negative one) in the cell, doped with 1 × (a dopant's neutral group) in the cell. What changes is the dopant."], "method": "Plane-wave PAW DFT in VASP 6.6.1, with static nuclei and a 600 eV cutoff, on a neutral periodic film of Zr12Hf11SrO49H4 with 14 Å of vacuum and a dipole correction. It was cut from the crystal's r²SCAN+rVV10 structure (indexed on a cell of 5.249, 5.038 and 5.061 Å at 90.0°, 90.0° and 90.0°), with a face of 5.038 × 10.498 Å at 90.0°. Hf and Zr fill alternate planes, which cross the film. Energies are on a 2×1 k-mesh that is shifted off Γ. Levels are on a 2×1 one with Γ, which can miss a band's edge, and so are HSE06's energies, as differences from r²SCAN+rVV10's. One-shot HSE06 is HSE06's energy and levels on r²SCAN+rVV10's orbitals, without self-consistency. There is no vibrational energy, substrate or electrode. The cell has 24 cation sites, 4 in each layer, so the dopants aren't dilute. At each depth the learned potential PET-MAD, with an electrostatic term of ours, searched their sites and surroundings, from the undoped film's r²SCAN+rVV10 structure. The dopants stay in the named layers of cations, or for an anion beside them, and anything that only balances their charge may lie about a layer further. The middle is only 2 layers under a face's, so it isn't the bulk. It is both central layers, which dopants may share, so the sign of the vacuum's step there can depend on which the search took. The faces' water and hydroxyls start as in the undoped film. Their protons may move, and their O may be replaced or taken, but they weren't otherwise searched again. A vacancy is the undoped film's site that ends empty, so one at an adsorbed water's or hydroxyl's place means that this has filled the vacancy in the lattice. A dopant may also take a Zr's place, and that Zr then takes a nearby Hf's in its layer. r²SCAN+rVV10 relaxed the lowest few, with every atom free and steps from PET-MAD, and the other functionals' values are single points on the lowest that keeps the phase, or failing that the lowest. For the solution energy the undoped film takes up 1 cation of rock-salt SrO and gives off 1 cation of monoclinic HfO2. By our own mark, a doped film keeps its phase if the bonds of the half of its cations that lie furthest from the dopants are, as vectors, within 0.16 Å of the undoped film's on average.", "known_errors": ["r²SCAN+rVV10's segregation energies, against 4 estimated from annealed surfaces (Y in ZrO2 and Al2O3, Ca in MgO and Mg in Al2O3): 143% off on average (our mark is 50%), and 3 are too large in size; 4 of 4 have the right sign. This missed our marks. Their trends across dopants, and the solution energies, are unchecked.", "The crystals' ionisation energies in HSE06, one-shot or self-consistent, against 9 from photoemission on oxides and GaN: 7% off on average (our mark is 10%), and 3 are too large in size; the changes between them are 71% off (mark 50%), and 24 of 27 go the right way. This missed our marks.", "A search with twice the effort, from another seed, found a lower form, by over 0.05 eV a cell, in 3 of 35 of the dopants' depths that keep their phase. The largest gain was 1.05 eV a cell, or 70% of their mean solution energy.", "With hydrogen on the faces, the levels depend on which of several nearly tied arrangements is lowest. In 33 of our first 94 watered films with several forms, those within 0.1 eV of each other differed by over 0.5 eV in the vacuum's step, and by up to 1.9 eV, or 30% of an ionisation energy.", "In PBEsol, Quantum ESPRESSO's energies for each area differ from VASP's by 1.1% on average, in 82 of our bare films.", "On average over the 306 of our bare Hf0.5Zr0.5O2 films that had both, one-shot HSE06 differs from self-consistent HSE06 by 0.2% in the energy for each area, +0.05 eV (+0.6%) in the ionisation energy and +0.13 eV (+2.4%) in the gap.", "A dopant's own empty level may be further off. One-shot gaps are wider than self-consistent ones by 10% in TiO2, 32% in CeO2, and within 5% of them in our other compounds that had both.", "A doped film often has several nearly tied forms, and which is lowest can change the vacuum's step by 1 eV, or as much as its whole size."], "doubts": ["Some of these results are doubtful; see the notes after them."], "thickness_at_the_crystal's_density_nm": 1.52, "the_polarisation's_positive_face": "bottom", "segregation_energy_eV_per_Sr": {"about": "The film's energy with the dopants there, over that with them in its middle.", "in the top layer": {"r²SCAN+rVV10": -1.709, "r²SCAN": -1.541, "PBEsol": -1.496, "LDA": -1.667, "one-shot HSE06": -1.45, "methods_agree_on_the_sign": "yes"}, "in the bottom layer": {"r²SCAN+rVV10": -1.375, "r²SCAN": -1.251, "PBEsol": -1.177, "LDA": -1.251, "one-shot HSE06": -1.131, "methods_agree_on_the_sign": "yes"}}, "about_the_edges": "Against the vacuum beside each face. The film's own edges are its last filled and first empty levels, wherever in the film they lie.", "the_undoped_film's_own_edges_eV": {"r²SCAN+rVV10": {"top": {"ionisation_energy": 5.89, "electron_affinity": 1.69}, "bottom": {"ionisation_energy": 6.86, "electron_affinity": 2.65}, "gap": 4.21}, "one-shot HSE06": {"top": {"ionisation_energy": 6.64, "electron_affinity": 1.31}, "bottom": {"ionisation_energy": 7.61, "electron_affinity": 2.27}, "gap": 5.33}}, "about_the_sites": "Coordinations are Hoppe's effective ones, with their weighted bond lengths, and charges are Bader's. A vacancy's place is the undoped film's O site that is left over when the others are paired with the doped film's anions. Those often move so that two or more sites share the vacancy, and another of them, a few Å away, could then as well have been given.", "with_the_dopants": {"in the top layer": {"search": "PET-MAD relaxed 953 starts, of which 0 left the phase, and r²SCAN+rVV10 relaxed 4. Of PET-MAD's starts, 11 came from the forms that like dopants or hosts take. The others ended +0.07, +0.25 and +0.26 eV from this one.", "r²SCAN+rVV10_change_in_the_bonds_far_from_them_A": 0.01, "that_change_in_each_layer_from_the_top_A": [0.63, 0.28, 0.06, 0.02, 0.01, 0.0], "solution_energy_eV_per_Sr": {"r²SCAN+rVV10": -1.593, "r²SCAN": -1.584, "PBEsol": -1.602, "LDA": -1.7, "one-shot HSE06": -1.642, "methods_agree_on_the_sign": "yes"}, "change_from_the_undoped_film_in_the_top's_vacuum_over_the_bottom's_eV": {"r²SCAN+rVV10": 0.69, "r²SCAN": 0.69, "PBEsol": 0.66, "LDA": 0.69}, "the_film's_own_edges_eV": {"r²SCAN+rVV10": {"top": {"ionisation_energy": 6.49, "electron_affinity": 2.36}, "bottom": {"ionisation_energy": 6.77, "electron_affinity": 2.63}, "gap": 4.13}, "one-shot HSE06": {"top": {"ionisation_energy": 7.26, "electron_affinity": 1.92}, "bottom": {"ionisation_energy": 7.53, "electron_affinity": 2.19}, "gap": 5.34}}, "r²SCAN+rVV10_sites": [{"what": "Sr", "depth_under_the_top_layer_A": -0.43, "coordination": 5.3, "bond_A": 2.547, "bader_charge_e": 1.66}, {"what": "O vacancy", "depth_under_the_top_layer_A": -1.17, "distances_to_those_before_A": [1.53]}]}, "in the middle": {"search": "PET-MAD relaxed 755 starts, of which 164 left the phase, and r²SCAN+rVV10 relaxed 6. Of PET-MAD's starts, 13 came from the forms that like dopants or hosts take. The others ended -0.16 (out of the phase), +0.00, +0.39, +0.39 (out of the phase) and +0.39 (out of the phase) eV from this one.", "r²SCAN+rVV10_change_in_the_bonds_far_from_them_A": 0.12, "that_change_in_each_layer_from_the_top_A": [0.04, 0.08, 0.14, 0.32, 0.42, 0.48], "solution_energy_eV_per_Sr": {"r²SCAN+rVV10": 0.116, "r²SCAN": -0.043, "PBEsol": -0.106, "LDA": -0.033, "one-shot HSE06": -0.192, "methods_agree_on_the_sign": "no"}, "change_from_the_undoped_film_in_the_top's_vacuum_over_the_bottom's_eV": {"r²SCAN+rVV10": 0.41, "r²SCAN": 0.41, "PBEsol": 0.4, "LDA": 0.42}, "the_film's_own_edges_eV": {"r²SCAN+rVV10": {"top": {"ionisation_energy": 5.93, "electron_affinity": 1.93}, "bottom": {"ionisation_energy": 6.47, "electron_affinity": 2.47}, "gap": 4.0}, "one-shot HSE06": {"top": {"ionisation_energy": 6.7, "electron_affinity": 1.47}, "bottom": {"ionisation_energy": 7.24, "electron_affinity": 2.02}, "gap": 5.22}}, "r²SCAN+rVV10_sites": [{"what": "Sr", "depth_under_the_top_layer_A": 7.66, "coordination": 7.5, "bond_A": 2.489, "bader_charge_e": 1.6}, {"what": "O vacancy", "depth_under_the_top_layer_A": 10.56, "distances_to_those_before_A": [4.01]}]}, "in the bottom layer": {"search": "PET-MAD relaxed 968 starts, of which 2 left the phase, and r²SCAN+rVV10 relaxed 5. Of PET-MAD's starts, 10 came from the forms that like dopants or hosts take. The others ended +0.01, +0.02, +0.02 and +0.19 eV from this one.", "r²SCAN+rVV10_change_in_the_bonds_far_from_them_A": 0.01, "that_change_in_each_layer_from_the_top_A": [0.0, 0.01, 0.02, 0.07, 0.2, 0.6], "solution_energy_eV_per_Sr": {"r²SCAN+rVV10": -1.259, "r²SCAN": -1.293, "PBEsol": -1.283, "LDA": -1.285, "one-shot HSE06": -1.323, "methods_agree_on_the_sign": "yes"}, "change_from_the_undoped_film_in_the_top's_vacuum_over_the_bottom's_eV": {"r²SCAN+rVV10": -0.56, "r²SCAN": -0.56, "PBEsol": -0.51, "LDA": -0.51}, "the_film's_own_edges_eV": {"r²SCAN+rVV10": {"top": {"ionisation_energy": 5.54, "electron_affinity": 1.68}, "bottom": {"ionisation_energy": 7.06, "electron_affinity": 3.21}, "gap": 3.85}, "one-shot HSE06": {"top": {"ionisation_energy": 6.29, "electron_affinity": 1.32}, "bottom": {"ionisation_energy": 7.82, "electron_affinity": 2.84}, "gap": 4.98}}, "r²SCAN+rVV10_sites": [{"what": "Sr", "depth_under_the_top_layer_A": 13.14, "coordination": 6.8, "bond_A": 2.629, "bader_charge_e": 1.66}, {"what": "O vacancy", "depth_under_the_top_layer_A": 13.97, "distances_to_those_before_A": [1.59]}]}}, "r²SCAN+rVV10_structure_with_the_dopants_in_the_top_layer": {"cell_A": [[5.038, 0.0, 0.0], [-0.003, 10.498, 0.0], [0.0, 0.0, 30.5]], "fractional_positions": {"H": "0.5079 0.6366 0.7697; 0.7765 0.3113 0.7446; 0.6773 0.4591 0.2431; 0.2902 0.1823 0.2303", "O": "0.6943 0.3966 0.7481; 0.4706 0.6263 0.7390; 0.4927 0.8980 0.7375; 0.8508 0.1615 0.7258; 0.9384 0.6880 0.6813; 0.0835 0.4356 0.6774; 0.0793 0.9371 0.6757; 0.4934 0.1118 0.6580; 0.5710 0.3727 0.6575; 0.4672 0.6188 0.6568; 0.5419 0.8626 0.6538; 0.9290 0.0680 0.5958; 0.0720 0.3125 0.5958; 0.9324 0.5630 0.5946; 0.0827 0.8170 0.5934; 0.5344 0.3823 0.5745; 0.4544 0.1316 0.5742; 0.4654 0.6322 0.5741; 0.5466 0.8841 0.5733; 0.9140 0.1875 0.5132; 0.0734 0.4387 0.5125; 0.9235 0.6859 0.5119; 0.0748 0.9372 0.5111; 0.5403 0.3706 0.4923; 0.4543 0.1172 0.4919; 0.4606 0.6190 0.4908; 0.5448 0.8706 0.4903; 0.0809 0.3134 0.4338; 0.0924 0.8104 0.4303; 0.9201 0.0622 0.4302; 0.9177 0.5618 0.4293; 0.5340 0.3842 0.4101; 0.4514 0.1283 0.4097; 0.4566 0.6313 0.4068; 0.5518 0.8822 0.4059; 0.8870 0.2017 0.3554; 0.0811 0.9383 0.3522; 0.9223 0.6898 0.3505; 0.0693 0.4441 0.3504; 0.4246 0.1271 0.3285; 0.5251 0.3710 0.3280; 0.5412 0.8778 0.3204; 0.4609 0.6210 0.3195; 0.8626 0.0585 0.2851; 0.0496 0.3079 0.2727; 0.1136 0.8235 0.2679; 0.9225 0.5733 0.2651; 0.5250 0.4009 0.2446; 0.4137 0.1216 0.2429", "Sr": "0.2983 0.2609 0.7165", "Zr": "0.7312 0.0022 0.7002; 0.3038 0.7696 0.6974; 0.7444 0.7329 0.6145; 0.7140 0.2383 0.6135; 0.2604 0.2671 0.5323; 0.2720 0.7671 0.5322; 0.7277 0.2320 0.4503; 0.7415 0.7350 0.4494; 0.2505 0.2671 0.3708; 0.2893 0.7706 0.3659; 0.7980 0.7371 0.2910; 0.6952 0.2353 0.2853", "Hf": "0.7410 0.5138 0.6956; 0.2662 0.4791 0.6189; 0.2747 0.9850 0.6157; 0.7276 0.5178 0.5332; 0.7332 0.0164 0.5328; 0.2624 0.4859 0.4516; 0.2676 0.9828 0.4495; 0.7115 0.5141 0.3680; 0.7273 0.0247 0.3652; 0.2262 0.9967 0.2889; 0.2283 0.4704 0.2877"}}, "notes_on_the_results": {"doubts": ["The film with the dopants in the middle is only metastable. Another, in which the bonds far from them change by 0.49 Å, lies 0.16 eV a cell lower in r²SCAN+rVV10. No barrier towards the lower film was calculated, so this one may only rest on a shoulder on the way there.", "With the host's own atoms put back, the film with the dopants in the bottom layer relaxes in PET-MAD to 0.53 eV over the undoped film, so its values probably include a lasting rearrangement of the host or its protons.", "With the dopants in the middle, the bonds of a face's layer change by 0.48 Å, though the film passes our mark, so the values that count from it include that rearrangement.", "The undoped film may have such a lower form too, whether or not its own record has found one, so this doesn't show that the dopants cause it."]}, "run_times": ["a crystal's r²SCAN+rVV10 relaxation in VASP, with steps from PET-MAD, 2 runs (12 atoms): 219 to 473 s each on 16 vCPUs (AMD EPYC).", "a search of the faces with the learned potential PET-MAD, 4 runs (36 to 78 atoms): 232 to 714 s each on 16 vCPUs (AMD EPYC).", "a film's r²SCAN+rVV10 relaxation in VASP, with steps from PET-MAD, 20 runs (77 to 78 atoms): 609 to 2,353 s each on 16 vCPUs (AMD EPYC, Intel Xeon).", "a search of the dopants' sites with the learned potential PET-MAD, 16 runs (77 atoms): 265 to 702 s each on 32 vCPUs (AMD EPYC, Intel Xeon).", "a search of the dopants' sites with the learned potential PET-MAD, 8 runs (77 atoms): 24 to 157 s each on 8 vCPUs (AMD EPYC).", "a film's single points in VASP, in r²SCAN+rVV10, r²SCAN, PBEsol and the LDA, with Bader's charges by critic2, 4 runs (77 to 78 atoms): 1,531 to 2,291 s each on 16 vCPUs (AMD EPYC, Intel Xeon).", "a film's r²SCAN+rVV10 single point in VASP, as a triplet, 4 runs (77 to 78 atoms): 3,431 to 5,564 s each on 16 vCPUs (AMD EPYC, Intel Xeon).", "a film's one-shot HSE06 single point in VASP, after one in r²SCAN+rVV10, 4 runs (77 to 78 atoms): 653 to 943 s each on 32 vCPUs (AMD EPYC, Intel Xeon).", "a crystal's single points in VASP, in r²SCAN+rVV10, r²SCAN, PBEsol and the LDA, with Bader's charges by critic2, 2 runs (2 to 24 atoms): 99 to 470 s each on 8 vCPUs (AMD EPYC).", "a crystal's one-shot HSE06 single point in VASP, after one in r²SCAN+rVV10 (24 atoms): 182 s on 16 vCPUs (AMD EPYC).", "a crystal's r²SCAN+rVV10 relaxation in VASP, with steps from PET-MAD (2 atoms): 77 s on 8 vCPUs (AMD EPYC).", "a crystal's one-shot HSE06 single point in VASP, after one in r²SCAN+rVV10, 2 runs (2 to 12 atoms): 41 to 135 s each on 8 vCPUs (AMD EPYC).", "a crystal's single points in VASP, in r²SCAN+rVV10, r²SCAN, PBEsol and the LDA, with Bader's charges by critic2 (12 atoms): 176 s on 16 vCPUs (AMD EPYC)."]}